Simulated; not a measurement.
{"series": "A molecule breaks one of a surface atom's bonds (the etchant: HF; the proton's relay: H₂O; the surface: Si(110), with one H on each top Si atom; the site: 1; the atom's end groups: F₂; the atom's bonds to the solid: 2; the earlier steps: 1 × HF; the kind of bond: one to the solid)", "what_changes": "the bond", "about": "These values are gathered from the members' own records, and the series may have further members that aren't given here. A pair of members is compared in the methods that have both. The methods disagree on it if two put it in opposite orders, each by more than any stated margin, and it's otherwise too close to tell if one is within that margin. Signs are counted likewise. A percentage is null where the mean size is within the margin. Agreement between methods doesn't show that they're right.", "quantities": [{"quantity": "the barrier from the lowest earlier minimum on the surface to the saddle, in eV", "methods_and_checks": ["Plane-wave PAW DFT on slabs in VASP 6.6.1, with no zero-point terms. A learned potential proposed the structures, r²SCAN+rVV10 converged them, and any other method is a single point on those. Where 17 saddles from the same search were set against experiments, mostly for small molecules on silicon and metals, r²SCAN+rVV10's energy from the gas was off by 0.38 eV on average (70% of their mean size), and too low in 16. Against seven measured activation energies of eliminations from silanes, halodisilanes and germanes in the gas, r²SCAN+rVV10 with zero-point terms was off by 0.18 eV on average (8%), and missed our mark on the changes between like reactions (0.28 eV off, or about 100% of their mean size). On those molecules ωB97M-V (7%) and CCSD(T) (5%) met our marks. The highest step of one atom's removal didn't predict the measured activation energies of eight whole etches of Si and SiO₂, and missed our mark. Three of those, all by halogens or their atoms, had a stage for which no path to a stable product was found, and the other five were off by 0.8 eV on average (about 80%). These checks, and any counts of repeated searches, are from calculations in our DFT code, another code. The quickest 26 of 28 steps that were searched afresh in both codes had the same sort of outcome, though in one a search found only a part of the path. Their r²SCAN+rVV10 barriers and other energies differed by a mean 0.018 eV (under 2%), and by at most 0.05 eV but for two reaction energies (0.13 and 0.28 eV), whose searches probably found different products. The other 2 weren't compared. RPBE has no dispersion term, so can put a state that dispersion binds, as it does a large adsorbed molecule, far too high. The methods' agreement is therefore also counted without it. A value “on a cluster” is a hybrid's on the slab, corrected to the named method on a cluster that is cut from it, and so isn't independent of that hybrid's."], "members": [{"member": "to *Si (a back bond)", "note": "Earlier steps pressed their atoms into a tight place, and the value includes the relief of any strain there.", "r²SCAN+rVV10": 0.76, "HSE06-D3(BJ)": 0.87, "rev-vdW-DF2": 0.78, "RPBE": 1.09, "ωB97M-V on a cluster": 0.77}, {"member": "to *SiH (a chain bond)", "note": "Its own record lists a doubt. Earlier steps pressed their atoms into a tight place, and the value includes the relief of any strain there.", "r²SCAN+rVV10": 1.22, "CCSD(T) on a cluster": 1.68, "HSE06-D3(BJ)": 1.5, "rev-vdW-DF2": 1.27, "RPBE": 1.71, "ωB97M-V on a cluster": 1.58}], "agreement": {"margin": 0.03, "all methods but RPBE and ωB97M-V on a cluster and CCSD(T) on a cluster": {"on_each_member's_sign": {"agree": 2, "disagree": 0}, "on_each_pair's_order": {"agree": 1, "disagree": 0}}, "all methods": {"on_each_member's_sign": {"agree": 2, "disagree": 0}, "on_each_pair's_order": {"agree": 1, "disagree": 0}}, "HSE06-D3(BJ) against r²SCAN+rVV10": {"on_each_member's_sign": {"agree": 2, "disagree": 0}, "on_each_pair's_order": {"agree": 1, "disagree": 0}, "mean_difference": 0.195, "mean_absolute_difference_as_percent_of_the_mean_size": 19.7, "mean_absolute_difference_in_changes_between_members_as_percent_of_their_mean_size": 37.0}, "rev-vdW-DF2 against r²SCAN+rVV10": {"on_each_member's_sign": {"agree": 2, "disagree": 0}, "on_each_pair's_order": {"agree": 1, "disagree": 0}, "mean_difference": 0.035, "mean_absolute_difference_as_percent_of_the_mean_size": 3.5, "mean_absolute_difference_in_changes_between_members_as_percent_of_their_mean_size": 6.5}, "RPBE against r²SCAN+rVV10": {"on_each_member's_sign": {"agree": 2, "disagree": 0}, "on_each_pair's_order": {"agree": 1, "disagree": 0}, "mean_difference": 0.41, "mean_absolute_difference_as_percent_of_the_mean_size": 41.4, "mean_absolute_difference_in_changes_between_members_as_percent_of_their_mean_size": 34.8}, "ωB97M-V on a cluster against r²SCAN+rVV10": {"on_each_member's_sign": {"agree": 2, "disagree": 0}, "on_each_pair's_order": {"agree": 1, "disagree": 0}, "mean_difference": 0.185, "mean_absolute_difference_as_percent_of_the_mean_size": 18.7, "mean_absolute_difference_in_changes_between_members_as_percent_of_their_mean_size": 76.1}}}, {"quantity": "the largest rise on the whole way from the reactants to the products, any desorption included, in eV", "methods_and_checks": ["Plane-wave PAW DFT on slabs in VASP 6.6.1, with no zero-point terms. A learned potential proposed the structures, r²SCAN+rVV10 converged them, and any other method is a single point on those. Where 17 saddles from the same search were set against experiments, mostly for small molecules on silicon and metals, r²SCAN+rVV10's energy from the gas was off by 0.38 eV on average (70% of their mean size), and too low in 16. Against seven measured activation energies of eliminations from silanes, halodisilanes and germanes in the gas, r²SCAN+rVV10 with zero-point terms was off by 0.18 eV on average (8%), and missed our mark on the changes between like reactions (0.28 eV off, or about 100% of their mean size). On those molecules ωB97M-V (7%) and CCSD(T) (5%) met our marks. The highest step of one atom's removal didn't predict the measured activation energies of eight whole etches of Si and SiO₂, and missed our mark. Three of those, all by halogens or their atoms, had a stage for which no path to a stable product was found, and the other five were off by 0.8 eV on average (about 80%). These checks, and any counts of repeated searches, are from calculations in our DFT code, another code. The quickest 26 of 28 steps that were searched afresh in both codes had the same sort of outcome, though in one a search found only a part of the path. Their r²SCAN+rVV10 barriers and other energies differed by a mean 0.018 eV (under 2%), and by at most 0.05 eV but for two reaction energies (0.13 and 0.28 eV), whose searches probably found different products. The other 2 weren't compared. RPBE has no dispersion term, so can put a state that dispersion binds, as it does a large adsorbed molecule, far too high. The methods' agreement is therefore also counted without it. A value “on a cluster” is a hybrid's on the slab, corrected to the named method on a cluster that is cut from it, and so isn't independent of that hybrid's."], "members": [{"member": "to *Si (a back bond)", "note": "Earlier steps pressed their atoms into a tight place, and the value includes the relief of any strain there.", "r²SCAN+rVV10": 0.76, "HSE06-D3(BJ)": 0.87, "rev-vdW-DF2": 0.78, "RPBE": 1.09, "ωB97M-V on a cluster": 0.77}, {"member": "to *SiH (a chain bond)", "note": "Its own record lists a doubt. Earlier steps pressed their atoms into a tight place, and the value includes the relief of any strain there.", "r²SCAN+rVV10": 1.22, "CCSD(T) on a cluster": 1.68, "HSE06-D3(BJ)": 1.5, "rev-vdW-DF2": 1.27, "RPBE": 1.71, "ωB97M-V on a cluster": 1.58}], "agreement": {"margin": 0.03, "all methods but RPBE and ωB97M-V on a cluster and CCSD(T) on a cluster": {"on_each_member's_sign": {"agree": 2, "disagree": 0}, "on_each_pair's_order": {"agree": 1, "disagree": 0}}, "all methods": {"on_each_member's_sign": {"agree": 2, "disagree": 0}, "on_each_pair's_order": {"agree": 1, "disagree": 0}}, "HSE06-D3(BJ) against r²SCAN+rVV10": {"on_each_member's_sign": {"agree": 2, "disagree": 0}, "on_each_pair's_order": {"agree": 1, "disagree": 0}, "mean_difference": 0.195, "mean_absolute_difference_as_percent_of_the_mean_size": 19.7, "mean_absolute_difference_in_changes_between_members_as_percent_of_their_mean_size": 37.0}, "rev-vdW-DF2 against r²SCAN+rVV10": {"on_each_member's_sign": {"agree": 2, "disagree": 0}, "on_each_pair's_order": {"agree": 1, "disagree": 0}, "mean_difference": 0.035, "mean_absolute_difference_as_percent_of_the_mean_size": 3.5, "mean_absolute_difference_in_changes_between_members_as_percent_of_their_mean_size": 6.5}, "RPBE against r²SCAN+rVV10": {"on_each_member's_sign": {"agree": 2, "disagree": 0}, "on_each_pair's_order": {"agree": 1, "disagree": 0}, "mean_difference": 0.41, "mean_absolute_difference_as_percent_of_the_mean_size": 41.4, "mean_absolute_difference_in_changes_between_members_as_percent_of_their_mean_size": 34.8}, "ωB97M-V on a cluster against r²SCAN+rVV10": {"on_each_member's_sign": {"agree": 2, "disagree": 0}, "on_each_pair's_order": {"agree": 1, "disagree": 0}, "mean_difference": 0.185, "mean_absolute_difference_as_percent_of_the_mean_size": 18.7, "mean_absolute_difference_in_changes_between_members_as_percent_of_their_mean_size": 76.1}}}, {"quantity": "the saddle's energy from the gas, in eV", "methods_and_checks": ["Plane-wave PAW DFT on slabs in VASP 6.6.1, with no zero-point terms. A learned potential proposed the structures, r²SCAN+rVV10 converged them, and any other method is a single point on those. Where 17 saddles from the same search were set against experiments, mostly for small molecules on silicon and metals, r²SCAN+rVV10's energy from the gas was off by 0.38 eV on average (70% of their mean size), and too low in 16. Against seven measured activation energies of eliminations from silanes, halodisilanes and germanes in the gas, r²SCAN+rVV10 with zero-point terms was off by 0.18 eV on average (8%), and missed our mark on the changes between like reactions (0.28 eV off, or about 100% of their mean size). On those molecules ωB97M-V (7%) and CCSD(T) (5%) met our marks. The highest step of one atom's removal didn't predict the measured activation energies of eight whole etches of Si and SiO₂, and missed our mark. Three of those, all by halogens or their atoms, had a stage for which no path to a stable product was found, and the other five were off by 0.8 eV on average (about 80%). These checks, and any counts of repeated searches, are from calculations in our DFT code, another code. The quickest 26 of 28 steps that were searched afresh in both codes had the same sort of outcome, though in one a search found only a part of the path. Their r²SCAN+rVV10 barriers and other energies differed by a mean 0.018 eV (under 2%), and by at most 0.05 eV but for two reaction energies (0.13 and 0.28 eV), whose searches probably found different products. The other 2 weren't compared. RPBE has no dispersion term, so can put a state that dispersion binds, as it does a large adsorbed molecule, far too high. The methods' agreement is therefore also counted without it. A value “on a cluster” is a hybrid's on the slab, corrected to the named method on a cluster that is cut from it, and so isn't independent of that hybrid's."], "members": [{"member": "to *Si (a back bond)", "note": "Earlier steps pressed their atoms into a tight place, and the value includes the relief of any strain there.", "r²SCAN+rVV10": -0.15, "HSE06-D3(BJ)": 0.06, "rev-vdW-DF2": -0.05, "RPBE": 0.7, "ωB97M-V on a cluster": 0.01}, {"member": "to *SiH (a chain bond)", "note": "Its own record lists a doubt. Earlier steps pressed their atoms into a tight place, and the value includes the relief of any strain there.", "r²SCAN+rVV10": 0.38, "CCSD(T) on a cluster": 1.0, "HSE06-D3(BJ)": 0.74, "rev-vdW-DF2": 0.49, "RPBE": 1.33, "ωB97M-V on a cluster": 0.84}], "agreement": {"margin": 0.03, "all methods but RPBE and ωB97M-V on a cluster and CCSD(T) on a cluster": {"on_each_member's_sign": {"agree": 1, "disagree": 1}, "on_each_pair's_order": {"agree": 1, "disagree": 0}}, "all methods": {"on_each_member's_sign": {"agree": 1, "disagree": 1}, "on_each_pair's_order": {"agree": 1, "disagree": 0}}, "HSE06-D3(BJ) against r²SCAN+rVV10": {"on_each_member's_sign": {"agree": 1, "disagree": 1}, "on_each_pair's_order": {"agree": 1, "disagree": 0}, "mean_difference": 0.285, "mean_absolute_difference_as_percent_of_the_mean_size": 107.5, "mean_absolute_difference_in_changes_between_members_as_percent_of_their_mean_size": 28.3}, "rev-vdW-DF2 against r²SCAN+rVV10": {"on_each_member's_sign": {"agree": 2, "disagree": 0}, "on_each_pair's_order": {"agree": 1, "disagree": 0}, "mean_difference": 0.105, "mean_absolute_difference_as_percent_of_the_mean_size": 39.6, "mean_absolute_difference_in_changes_between_members_as_percent_of_their_mean_size": 1.9}, "RPBE against r²SCAN+rVV10": {"on_each_member's_sign": {"agree": 1, "disagree": 1}, "on_each_pair's_order": {"agree": 1, "disagree": 0}, "mean_difference": 0.9, "mean_absolute_difference_as_percent_of_the_mean_size": 339.6, "mean_absolute_difference_in_changes_between_members_as_percent_of_their_mean_size": 18.9}, "ωB97M-V on a cluster against r²SCAN+rVV10": {"on_each_member's_sign": {"agree": 1, "disagree": 0, "too_close_to_tell": 1}, "on_each_pair's_order": {"agree": 1, "disagree": 0}, "mean_difference": 0.31, "mean_absolute_difference_as_percent_of_the_mean_size": 117.0, "mean_absolute_difference_in_changes_between_members_as_percent_of_their_mean_size": 56.6}}}, {"quantity": "the adsorption energy, in eV", "methods_and_checks": ["Plane-wave PAW DFT on slabs in VASP 6.6.1, with no zero-point terms. A learned potential proposed the structures, r²SCAN+rVV10 converged them, and any other method is a single point on those. Where 17 saddles from the same search were set against experiments, mostly for small molecules on silicon and metals, r²SCAN+rVV10's energy from the gas was off by 0.38 eV on average (70% of their mean size), and too low in 16. Against seven measured activation energies of eliminations from silanes, halodisilanes and germanes in the gas, r²SCAN+rVV10 with zero-point terms was off by 0.18 eV on average (8%), and missed our mark on the changes between like reactions (0.28 eV off, or about 100% of their mean size). On those molecules ωB97M-V (7%) and CCSD(T) (5%) met our marks. The highest step of one atom's removal didn't predict the measured activation energies of eight whole etches of Si and SiO₂, and missed our mark. Three of those, all by halogens or their atoms, had a stage for which no path to a stable product was found, and the other five were off by 0.8 eV on average (about 80%). These checks, and any counts of repeated searches, are from calculations in our DFT code, another code. The quickest 26 of 28 steps that were searched afresh in both codes had the same sort of outcome, though in one a search found only a part of the path. Their r²SCAN+rVV10 barriers and other energies differed by a mean 0.018 eV (under 2%), and by at most 0.05 eV but for two reaction energies (0.13 and 0.28 eV), whose searches probably found different products. The other 2 weren't compared. RPBE has no dispersion term, so can put a state that dispersion binds, as it does a large adsorbed molecule, far too high. The methods' agreement is therefore also counted without it. A value “on a cluster” is a hybrid's on the slab, corrected to the named method on a cluster that is cut from it, and so isn't independent of that hybrid's."], "members": [{"member": "to *Si (a back bond)", "note": "Earlier steps pressed their atoms into a tight place, and the value includes the relief of any strain there.", "r²SCAN+rVV10": -0.9, "HSE06-D3(BJ)": -0.81, "rev-vdW-DF2": -0.84, "RPBE": -0.39, "ωB97M-V on a cluster": -0.76}, {"member": "to *SiH (a chain bond)", "note": "Its own record lists a doubt. Earlier steps pressed their atoms into a tight place, and the value includes the relief of any strain there.", "r²SCAN+rVV10": -0.84, "CCSD(T) on a cluster": -0.68, "HSE06-D3(BJ)": -0.76, "rev-vdW-DF2": -0.78, "RPBE": -0.38, "ωB97M-V on a cluster": -0.74}], "agreement": {"margin": 0.03, "all methods but RPBE and ωB97M-V on a cluster and CCSD(T) on a cluster": {"on_each_member's_sign": {"agree": 2, "disagree": 0}, "on_each_pair's_order": {"agree": 1, "disagree": 0}}, "all methods": {"on_each_member's_sign": {"agree": 2, "disagree": 0}, "on_each_pair's_order": {"agree": 0, "disagree": 0, "too_close_to_tell": 1}}, "HSE06-D3(BJ) against r²SCAN+rVV10": {"on_each_member's_sign": {"agree": 2, "disagree": 0}, "on_each_pair's_order": {"agree": 1, "disagree": 0}, "mean_difference": 0.085, "mean_absolute_difference_as_percent_of_the_mean_size": 9.8, "mean_absolute_difference_in_changes_between_members_as_percent_of_their_mean_size": 16.7}, "rev-vdW-DF2 against r²SCAN+rVV10": {"on_each_member's_sign": {"agree": 2, "disagree": 0}, "on_each_pair's_order": {"agree": 1, "disagree": 0}, "mean_difference": 0.06, "mean_absolute_difference_as_percent_of_the_mean_size": 6.9, "mean_absolute_difference_in_changes_between_members_as_percent_of_their_mean_size": 0.0}, "RPBE against r²SCAN+rVV10": {"on_each_member's_sign": {"agree": 2, "disagree": 0}, "on_each_pair's_order": {"agree": 0, "disagree": 0, "too_close_to_tell": 1}, "mean_difference": 0.485, "mean_absolute_difference_as_percent_of_the_mean_size": 55.7, "mean_absolute_difference_in_changes_between_members_as_percent_of_their_mean_size": 83.3}, "ωB97M-V on a cluster against r²SCAN+rVV10": {"on_each_member's_sign": {"agree": 2, "disagree": 0}, "on_each_pair's_order": {"agree": 0, "disagree": 0, "too_close_to_tell": 1}, "mean_difference": 0.12, "mean_absolute_difference_as_percent_of_the_mean_size": 13.8, "mean_absolute_difference_in_changes_between_members_as_percent_of_their_mean_size": 66.7}}}, {"quantity": "the reaction energy, in eV", "methods_and_checks": ["Plane-wave PAW DFT on slabs in VASP 6.6.1, with no zero-point terms. A learned potential proposed the structures, r²SCAN+rVV10 converged them, and any other method is a single point on those. Where 17 saddles from the same search were set against experiments, mostly for small molecules on silicon and metals, r²SCAN+rVV10's energy from the gas was off by 0.38 eV on average (70% of their mean size), and too low in 16. Against seven measured activation energies of eliminations from silanes, halodisilanes and germanes in the gas, r²SCAN+rVV10 with zero-point terms was off by 0.18 eV on average (8%), and missed our mark on the changes between like reactions (0.28 eV off, or about 100% of their mean size). On those molecules ωB97M-V (7%) and CCSD(T) (5%) met our marks. The highest step of one atom's removal didn't predict the measured activation energies of eight whole etches of Si and SiO₂, and missed our mark. Three of those, all by halogens or their atoms, had a stage for which no path to a stable product was found, and the other five were off by 0.8 eV on average (about 80%). These checks, and any counts of repeated searches, are from calculations in our DFT code, another code. The quickest 26 of 28 steps that were searched afresh in both codes had the same sort of outcome, though in one a search found only a part of the path. Their r²SCAN+rVV10 barriers and other energies differed by a mean 0.018 eV (under 2%), and by at most 0.05 eV but for two reaction energies (0.13 and 0.28 eV), whose searches probably found different products. The other 2 weren't compared. RPBE has no dispersion term, so can put a state that dispersion binds, as it does a large adsorbed molecule, far too high. The methods' agreement is therefore also counted without it. A value “on a cluster” is a hybrid's on the slab, corrected to the named method on a cluster that is cut from it, and so isn't independent of that hybrid's."], "members": [{"member": "to *Si (a back bond)", "note": "Earlier steps pressed their atoms into a tight place, and the value includes the relief of any strain there.", "r²SCAN+rVV10": -1.98, "HSE06-D3(BJ)": -1.75, "rev-vdW-DF2": -1.81, "RPBE": -1.86, "ωB97M-V on a cluster": -2.02}, {"member": "to *SiH (a chain bond)", "note": "Its own record lists a doubt. Earlier steps pressed their atoms into a tight place, and the value includes the relief of any strain there. It's to the lowest product found. The path's own is -0.77 eV in r²SCAN+rVV10.", "r²SCAN+rVV10": -0.92, "HSE06-D3(BJ)": -0.7, "rev-vdW-DF2": -0.71, "RPBE": -0.17}], "agreement": {"margin": 0.03, "all methods but RPBE and ωB97M-V on a cluster": {"on_each_member's_sign": {"agree": 2, "disagree": 0}, "on_each_pair's_order": {"agree": 1, "disagree": 0}}, "all methods": {"on_each_member's_sign": {"agree": 2, "disagree": 0}, "on_each_pair's_order": {"agree": 1, "disagree": 0}}, "HSE06-D3(BJ) against r²SCAN+rVV10": {"on_each_member's_sign": {"agree": 2, "disagree": 0}, "on_each_pair's_order": {"agree": 1, "disagree": 0}, "mean_difference": 0.225, "mean_absolute_difference_as_percent_of_the_mean_size": 15.5, "mean_absolute_difference_in_changes_between_members_as_percent_of_their_mean_size": 0.9}, "rev-vdW-DF2 against r²SCAN+rVV10": {"on_each_member's_sign": {"agree": 2, "disagree": 0}, "on_each_pair's_order": {"agree": 1, "disagree": 0}, "mean_difference": 0.19, "mean_absolute_difference_as_percent_of_the_mean_size": 13.1, "mean_absolute_difference_in_changes_between_members_as_percent_of_their_mean_size": 3.8}, "RPBE against r²SCAN+rVV10": {"on_each_member's_sign": {"agree": 2, "disagree": 0}, "on_each_pair's_order": {"agree": 1, "disagree": 0}, "mean_difference": 0.435, "mean_absolute_difference_as_percent_of_the_mean_size": 30.0, "mean_absolute_difference_in_changes_between_members_as_percent_of_their_mean_size": 59.4}}}]}